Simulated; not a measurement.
{"formula": "Zr2V3Ge4", "space_group": "Pnma", "property": "magnetic ground state among collinear orders", "method": {"name": "r²SCAN", "program": "dft", "known_error": "On metals of V to Ni other than oxides and halides in our tests, it told rightly whether a magnet has a net moment or is an antiferromagnet in 82 of 96, made strong magnets' net moments 14% too large on average, and gave moments to 13 of 22 that have no magnetic order. Its competing phases and elements may have used one too. Put on one zero, their energies agreed within 0.13 meV per atom in nine of ten, but about one magnetic run in fifty ended in another state."}, "notes": ["The moments are spins alone, and a site's is that within a sphere whose radius is about 0.4 of its atom's shortest bond.", "A label such as V1 counts that element's sites, in the structure's order.", "The polarisation is averaged over about 0.1 eV.", "Moments that are too large can reverse the polarisation's sign, as they do in iron.", "In our tests r²SCAN made most magnetic metals' net moments too large, a few by over half. A weak moment can be several times too large, and even a large one may not be real."], "caution": "Some of these results are doubtful; see the notes after them.", "values": {"magnetic_order": "ferrimagnetic", "kind_of_order_is_decided_in_this_method": false, "net_moment_μB_per_formula_unit": 0.83, "magnetisation_T": 0.067, "site_moments_μB": {"V1": -0.77, "V2": 0.79}, "spin_polarisation_at_fermi_level_percent": 19, "list_of_orders": [{"order": "the ground state's order (spins opposed in all of the V1–V2 pairs at 2.88 Å, none of the V2–V2 pairs at 3.52 Å, none at 4.43 Å and all of the V1–V2 pairs at 4.93 Å)", "energy_meV_per_magnetic_atom": 0}, {"order": "spins opposed in all of the V1–V2 pairs at 2.88 Å, none of the V2–V2 pairs at 3.52 Å, all at 4.43 Å and none of the V1–V2 pairs at 4.93 Å", "energy_meV_per_magnetic_atom": 1.6}, {"order": "spins opposed in all of the V1–V2 pairs at 2.88 Å, none of the V2–V2 pairs at 3.52 Å, half at 4.43 Å and half of the V1–V2 pairs at 4.93 Å", "energy_meV_per_magnetic_atom": 2.6}]}, "structure": {"cell": {"a": 6.646, "b": 12.759, "c": 6.758}, "sites": [["Zr", "8d", 0.0101, 0.0937, 0.1728], ["V", "4c", 0.1653, 0.25, 0.5096], ["V", "8d", 0.1595, 0.6252, 0.3356], ["Ge", "4c", 0.036, 0.25, 0.8733], ["Ge", "4c", 0.3088, 0.25, 0.1404], ["Ge", "8d", 0.1778, 0.0422, 0.5451]], "relaxed_in": "r²SCAN", "starting_structure": "a calculated one from the Materials Project"}, "ground_state": {"method": "r²SCAN", "program": "dft", "energy_above_hull_meV_per_atom": 0}, "notes_on_the_results": {"notes": ["By their coarse meshes of k-points, the list's energies can be several meV off.", "The magnetic order is undecided, since the lowest states are too close to rank with confidence. One of them has opposed spins and no net moment, and the values are for another. Spins are opposed in all of the V1–V2 pairs at 2.88 Å and in all at 2.96 Å.", "This is the lowest state found from 63 collinear starts. The list's distances and energies, per V, are from rougher runs with fewer k-points, on the structure relaxed from parallel spins. Some spins of a parallel start turned over by themselves, so there is no relaxed parallel state to compare with. The list leaves out further states, from +6.5 up."]}}